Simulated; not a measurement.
{"formula": "C4H10TeS2Br4", "space_group": "P1", "property": "spin–orbit splittings at the band edges", "method": {"name": "r²SCAN with spin–orbit coupling", "program": "dft", "known_error": "In our tests on 11 semiconductors with no atom heavier than tellurium, r²SCAN's split-off energies were typically 5% under the measured ones (in Carrier and Wei, arXiv:cond-mat/0403409), while its gaps are usually too narrow, and its spin splittings have had only one test against measurement (Sakano et al., arXiv:1205.3005)."}, "notes": ["The bands, and so the gap, were made self-consistent with spin–orbit coupling, with no atom moved.", "Coordinates of k are in the reciprocal axes of the conventional cell.", "The remaining notes are on the crystal's structure and ground state.", "In a crystal of molecules, the gap in r²SCAN+rVV10 was typically 35 to 45% narrower than by G₀W₀ in our tests.", "With spin–orbit coupling a gap in r²SCAN+rVV10 is usually too narrow, so it needn't be nearer the real one than the gap without."], "structure": {"cell": {"a": 7.064, "b": 7.54, "c": 7.618, "alpha": 110.96, "beta": 112.87, "gamma": 98.33}, "sites": [["C", "1a", 0, 0, 0], ["C", "1a", 0.1259, 0.9148, 0.8885], ["C", "1a", 0.4201, 0.2791, 0.0008], ["C", "1a", 0.593, 0.7304, 0.6525], ["H", "1a", 0.0339, 0.7623, 0.7596], ["H", "1a", 0.084, 0.1579, 0.1169], ["H", "1a", 0.2734, 0.9076, 1.0039], ["H", "1a", 0.3526, 0.3643, 0.0954], ["H", "1a", 0.4318, 0.7168, 0.5395], ["H", "1a", 0.4874, 0.3692, 0.9412], ["H", "1a", 0.5473, 0.2351, 0.0949], ["H", "1a", 0.5784, 0.6564, 0.7485], ["H", "1a", 0.6769, 0.6647, 0.5661], ["H", "1a", 0.9746, 0.9163, 0.0849], ["Te", "1a", 0.8439, 0.1786, 0.6132], ["S", "1a", 0.2144, 0.0555, 0.7687], ["S", "1a", 0.733, 0.9941, 0.8302], ["Br", "1a", 0.45, 0.2064, 0.485], ["Br", "1a", 0.7028, 0.8249, 0.2659], ["Br", "1a", 0.9909, 0.4003, 0.4543], ["Br", "1a", 0.9936, 0.4983, 0.997]], "relaxed_in": "r²SCAN+rVV10", "starting_structure": "a measured one from the Crystallography Open Database"}, "values": {"r²SCAN_gap_without_the_coupling_eV": 2.47, "r²SCAN_gap_with_the_coupling_eV": 2.21, "valence_top_at": "near k = (−0.22, 0.21, 0.4)", "conduction_bottom_at": "near k = (0, 0.37, 0.15)", "valence_spin_splitting_meV": 68, "conduction_spin_splitting_meV": 74, "conduction_spin_splitting_coefficient_α_eV_Å": 0.34}, "ground_state": {"method": "r²SCAN+rVV10", "program": "dft", "energy_above_hull_meV_per_atom": 15, "magnetic_order": "none"}, "notes_on_the_results": {"notes": ["Without the coupling, the conduction edge at the zone-boundary point k = (0, 0.5, 0) has three levels within 515 meV. With it, the second pair of levels there lies 430 meV higher than the first, and the third 786 meV higher. The closest fit to one threefold level has a split-off energy of 499 meV. That doesn't count as a value, since levels so far apart may be unrelated, and fit by chance.", "Without the coupling, the valence edge isn't a threefold level that lies clear of the other bands, so it gets no split-off energy.", "Spins at the valence edge: the band's two branches lie 68 meV apart, with their spins roughly along [3 2 3]. The edge is a valley away from the k-points at which time reversal makes them meet, so it has no linear coefficient. Of such points the band comes nearest to the edge at the zone-boundary point k = (0.5, 0, −0.5), 41 meV lower, near which its branches part by 2αk, with α of 0.20 eV Å along [1 1 −1], 0.09 roughly along [3 0 2], and next to nothing at right angles to both.", "Spins at the conduction edge: the band's two branches lie 74 meV apart. The edge lies 0.140 Å⁻¹ from the zone-boundary point k = (0, 0.5, 0), where time reversal makes them meet, and 22 meV lower than the band there. Near that point they part by 2αk, with a linear coefficient α of 0.34 eV Å roughly along [0 1 −3], 0.15 roughly along [3 0 1], and next to nothing at right angles to both. The spins keep mostly to one axis, roughly along [0 1 3]. Their component along it makes up 91% of their squared length, with each direction of k weighted by its splitting squared. But the spin–orbit field that splits the branches keeps less to one axis than the spins do, since they follow it more fully along some axes than along others. The field's share, which is the largest α² over the sum of α² along α's three principal axes, is 84%, and counts as the overall share. Rashba's pattern makes up 21% of the spins' squared length, with the same weights."]}, "run_times": {"this_property": ["r²SCAN single point (21 atoms, 36 k-points): 19 s on 4 vCPUs (AMD EPYC).", "r²SCAN single point (21 atoms, 150 k-points): 14 s on 16 vCPUs (AMD EPYC).", "r²SCAN single point with band energies, 3 runs (21 atoms, 36 k-points): from 8 s (bands at 15 k-points) to 18 s (bands at 126 k-points) on 16 vCPUs (AMD EPYC), summing to 36 s.", "r²SCAN+SOC single point with band energies (21 atoms, 36 k-points, with a search for the band edges over many further k-points): 59 s on 16 vCPUs (AMD EPYC).", "Together these used 30 vCPU-minutes."]}}